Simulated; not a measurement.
{"formula": "CrFe4Rh5", "space_group": "P4/mmm", "property": "magnetic moments under pressure", "method": {"name": "r²SCAN, from cells of slightly less and more volume with the shape and atoms relaxed, at 0 K", "program": "dft", "known_error": "In our tests of r²SCAN on three strongly magnetic metals, the net moment's fall with pressure was within 12% of the measured one in two of them, but three times too small in YFe₂, and in 29 crystals whose d ln m/d ln V was 1 or more, another meta-GGA found no magnetic order in half, and typically differed by a factor of two in the rest."}, "notes": ["The remaining notes are on the crystal's structure and ground state.", "r²SCAN puts the magnetic metals Cr, Fe and Co too low in energy beside many of their compounds, so one that has been made can seem unstable, most of all where that element is among its competing phases.", "r²SCAN can give a metal moments that are too large, or that the real one lacks, and can choose the wrong order."], "caution": "The crystal's structure or ground state is in some doubt; see the notes after the results.", "structure": {"cell": {"a": 2.991, "c": 15.102}, "sites": [["Cr", "1a", 0, 0, 0], ["Fe", "2g", 0, 0, 0.2008], ["Fe", "2g", 0, 0, 0.4005], ["Rh", "1d", 0.5, 0.5, 0.5], ["Rh", "2h", 0.5, 0.5, 0.1037], ["Rh", "2h", 0.5, 0.5, 0.3016]], "relaxed_in": "r²SCAN", "starting_structure": "a calculated one from the Alexandria database"}, "values": {"log_moment_slope_with_log_volume": 0.39, "hydrostatic_bulk_modulus_GPa": 206}, "ground_state": {"method": "r²SCAN", "program": "dft", "energy_above_hull_meV_per_atom": 28, "magnetic_order": "ferromagnetic"}, "notes_on_the_results": {"notes": ["With 2% less and more volume (steps of 0.02 in ln V), and the shape and atoms relaxed, in the same magnetic order, the pressure changes by +4.33 and −3.92 GPa, which is a bulk modulus of 206 GPa. Each 1% of volume changes a by 0.34% and c by 0.31%.", "The integral of the spin density's size, which is 2.26 μB per atom, changes by −0.78% when squeezed and by +0.79% when stretched, so d ln m/d ln V is 0.39. The net moment changes by −0.132 and +0.133 μB per formula unit.", "The remaining notes are on the crystal's structure and ground state.", "The ground state leaves out spin–orbit coupling, which is strong on Rh, and can change or remove the moments, and with them the order and any gap."]}, "run_times": {"this_property": ["r²SCAN relaxation in a fixed cell, 5 runs (10 atoms, 676 k-points, spin-polarised, 3 steps): 22 to 37 s each on 16 vCPUs (Intel Xeon), summing to 2.6 min."]}}